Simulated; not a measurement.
{"formula": "SrScAu2", "space_group": "P4/mmm", "property": "Bader charges", "method": {"name": "r²SCAN, with Bader's analysis of the density", "program": "our DFT code", "known_error": "In our tests on over 100 crystals, our DFT code's and VASP's mean charges of an element differed by 0.01 e in the median, and by about 0.3 e at most, in perchlorates, where our DFT code's match a calculation with all the electrons."}, "notes": ["A Bader charge is not an oxidation state: in a salt it's usually smaller, and in an alloy it also counts how the atoms share the space.", "Our own script averages the atoms' charges, and gives any maximum of the density on a bond between two like atoms of a non-metal or metalloid to those atoms.", "Electrons between the atoms, as in an electride, count as an atom's unless the density has a maximum there.", "The values leave out spin–orbit coupling."], "structure": {"cell": {"a": 3.529, "c": 7.412}, "sites": [["Sr", "1a", 0, 0, 0], ["Sc", "1b", 0, 0, 0.5], ["Au", "2h", 0.5, 0.5, 0.301]], "relaxed_in": "r²SCAN", "starting_structure": "a calculated one from the Alexandria database"}, "values": {"mean_charges_e": {"Sr": 1.32, "Sc": 1.65, "Au": -1.49}, "mean_basin_volumes_Å3": {"Sr": 19.2, "Sc": 11.2, "Au": 30.9}}, "ground_state": {"method": "r²SCAN", "program": "our DFT code", "energy_above_hull_meV_per_atom": 63, "magnetic_order": "none"}, "run_times": {"this_property": ["Our DFT code, r²SCAN single point with Bader charges (4 atoms, 2,366 k-points): 26 s on 4 vCPUs (Intel Xeon)."]}}